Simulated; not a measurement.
{"material": "amorphous SiO₂/largely crystalline HfO₂ with an oxide layer of 50% La and 50% Tm", "family": "dipole layers between amorphous silica and largely crystalline hafnia", "design": {"dopant": "La", "codopant": "Tm", "share": 50}, "added_cations_1e14_per_cm2": {"La": 3.63, "Tm": 3.63}, "method": "Learned potentials made this structure. NEP89 quenched the two films, and PET-MAD relaxed them, and then, with every mass set to 25 u, melted the middle of the stack at 5000 K, held it at 3200 K for 4.5 ps, cooled it to 1400 K in 9 ps and then to 100 K, and relaxed it. r²SCAN in our DFT code at 500 eV (PAW, Γ point, dipole correction) then relaxed it for up to 12 steps, towards 0.12 eV/Å. Atoms tagged 0 stayed where the potentials put them, and those tagged 2 moved as one body. The undoped stacks' and crystalline oxides' values were calculated beforehand in our DFT code, with the same PAW files. A threshold shift is the vacuum step of a blank, which is the same stack with a layer of HfO₂, less this stack's. The learned potential is poor for open 4f shells, so it melted Lu in place of Tm, and only the DFT relaxation tells the two apart. There Tm is trivalent, with its 4f electrons held in the core, so their levels are left out of the gap.", "check_against_measurements": "This method missed its check: for six elements, differences between mean shifts were 0.32 V off, where 0.25 was allowed and predicting no change gives 0.44. That supports a large change's direction, and not its size. The other quantities are unchecked. No measured shift was compared for Tm.", "limits": "There is no silicon channel, gate metal or fixed charge, and the layer was put at the interface by hand. The potentials have no explicit long-range electrostatics. PET-MAD's energies favour large dipoles more than r²SCAN's do, so it probably exaggerates differences between layers. The slab's free faces can set its gap. The melt's height is fixed by an assumed volume for each oxide, which the added thickness mostly repeats.", "note": "This is one small glass. Its step scatters from glass to glass by 0.6 to 1.2 V, depending on the layer, so only the mean of many is a prediction. A state's shares are as our DFT code divides it among the atoms, and another division would give other shares.", "caution": "Some of these results are doubtful; see the notes after them.", "zero_of_the_shifts": "The blank only adds HfO₂ to HfO₂, which should shift nothing, yet its vacuum step lies 0.26 ± 0.05 V from that of the stack with no layer, for an unknown cause. So the zero of these shifts is unsure by about that much, and those from the blank were mostly more negative than the measured ones.", "threshold_shift_of_all_cells_V": {"mean": -0.441, "standard_error": 0.075, "cells": 128, "mean_from_the_stack_with_no_layer": -0.177}, "r2SCAN": {"vacuum_step_hafnia_less_silica_eV": -0.445, "slab_gap_eV": 4.415, "highest_filled_state_shares": {"O": 0.95, "Si": 0.0, "Hf": 0.04, "La": 0.0, "Tm": 0.0}, "lowest_empty_state_shares": {"O": 0.54, "Si": 0.07, "Hf": 0.12, "La": 0.22, "Tm": 0.05}, "threshold_shift_V": -1.482, "largest_force_left_eV_per_angstrom": 0.099, "dopants": {"La": {"effective_coordination_number": 5.27, "oxygen_bond_angstrom": 2.425, "share_of_its_oxygens_on_Si": 0.44, "share_of_its_oxygens_on_Hf": 0.56}, "Tm": {"effective_coordination_number": 5.01, "oxygen_bond_angstrom": 2.211, "share_of_its_oxygens_on_Si": 0.73, "share_of_its_oxygens_on_Hf": 0.2}}, "Si_O_Si_bridges": 37, "oxygens_on_one_Si": 20, "O_O_bonds": 0}, "structure_from_the_learned_potentials": {"cell_angstrom": [10.5, 10.5, 29.0], "elements": "O O O O Si O O Si Si Si O O Si O O O O Si Si O O O O O Si Si O Si O O O O O Si Si Si O Si Si Si Si O O O O O O Si O O O O O O O O O O Si Si Si O O Si O O Si O O O Si O O O O O Hf O O Hf O O O O Hf O O O O O O O Hf O Hf O Hf O O Hf O O Hf Hf Hf Hf O Hf Hf O O Hf O O Hf O O O O O O Hf Hf O Hf O O O O O Hf Hf Hf O O Hf O Hf O O Hf O O O La La O Tm La O O O O O Tm Tm Tm O O La O O O O", "tags": "10110100000110001001000101100101011111111000110110010101111011101001000121111222212212211111221112221112111221121212212121112112121222221221122211111111111111111111", "positions_angstrom": [[7.221, 4.319, 15.96], [8.428, 9.501, 7.27], [1.277, 2.406, 9.447], [3.268, 7.856, 16.349], [6.46, 1.243, 5.794], [4.579, 4.964, 10.137], [7.334, 5.438, 5.511], [0.918, 10.482, 6.308], [5.293, 10.36, 8.039], [8.407, 6.592, 5.969], [3.147, 2.494, 5.877], [4.832, 8.088, 10.403], [6.193, 8.93, 10.601], [2.041, 4.934, 5.847], [6.105, 4.55, 7.761], [6.341, 0.931, 7.386], [5.51, 10.442, 9.71], [0.314, 2.493, 8.121], [7.405, 8.448, 7.966], [2.723, 9.082, 9.412], [0.814, 1.424, 7.03], [8.409, 8.034, 5.139], [5.873, 8.886, 7.577], [2.459, 4.44, 11.885], [0.693, 5.272, 6.715], [5.928, 9.401, 15.829], [3.01, 2.899, 18.12], [3.574, 0.929, 5.922], [9.287, 2.164, 8.514], [5.2, 2.607, 9.331], [3.861, 0.274, 7.398], [5.049, 1.505, 11.775], [2.281, 0.068, 5.41], [1.138, 9.298, 9.098], [7.205, 5.775, 16.74], [6.373, 4.353, 14.451], [4.173, 6.395, 12.338], [0.928, 6.446, 9.546], [8.678, 2.466, 10.066], [1.691, 4.457, 13.368], [3.238, 8.177, 10.665], [7.872, 6.982, 7.461], [10.147, 10.115, 5.359], [5.003, 0.852, 5.124], [6.74, 9.032, 12.055], [0.396, 7.976, 9.676], [0.218, 3.897, 7.38], [5.801, 1.565, 10.407], [1.719, 1.148, 12.008], [9.927, 5.966, 5.944], [1.153, 6.205, 7.942], [2.573, 6.601, 10.263], [7.592, 0.254, 5.133], [2.61, 8.626, 12.046], [3.555, 4.084, 7.888], [8.269, 3.935, 10.48], [7.379, 8.492, 9.582], [5.964, 4.329, 19.889], [0.835, 1.442, 10.717], [6.264, 4.364, 6.129], [3.518, 5.482, 11.248], [0.538, 10.472, 10.005], [0.101, 5.508, 10.466], [4.898, 4.13, 8.801], [9.833, 1.932, 11.13], [6.743, 2.852, 5.679], [3.355, 4.049, 6.262], [6.053, 2.756, 14.336], [0.94, 9.397, 7.512], [4.732, 4.597, 5.573], [8.635, 9.6, 5.661], [7.398, 1.476, 10.31], [4.578, 9.568, 22.061], [8.352, 7.783, 20.241], [0.709, 9.795, 17.864], [5.89, 8.704, 17.291], [9.619, 4.201, 18.467], [7.347, 0.822, 23.82], [2.049, 9.567, 21.855], [0.807, 2.569, 23.443], [7.346, 7.825, 23.832], [0.772, 7.762, 19.621], [7.346, 4.318, 23.827], [4.903, 4.323, 23.869], [4.12, 1.05, 18.032], [4.903, 7.817, 23.872], [4.582, 2.571, 22.056], [8.213, 5.727, 18.05], [8.379, 0.822, 20.224], [8.51, 4.403, 20.238], [3.244, 4.257, 20.254], [2.632, 0.931, 16.621], [6.052, 2.569, 23.449], [9.825, 9.568, 22.064], [4.46, 4.326, 18.572], [2.312, 10.208, 14.399], [6.924, 2.372, 19.717], [4.905, 0.821, 23.872], [7.298, 6.078, 21.871], [6.05, 9.568, 23.453], [5.773, 5.905, 17.616], [3.241, 5.98, 18.294], [9.759, 0.662, 18.37], [0.802, 6.069, 23.445], [1.781, 2.561, 19.781], [1.773, 9.502, 19.693], [0.658, 0.717, 19.995], [3.464, 7.819, 22.34], [6.046, 6.07, 23.453], [9.348, 7.155, 13.21], [0.711, 4.554, 19.666], [8.711, 7.821, 22.354], [5.217, 0.376, 16.132], [7.296, 9.57, 21.867], [7.174, 6.138, 19.814], [4.581, 6.071, 22.053], [10.159, 4.323, 23.874], [8.267, 2.567, 18.238], [2.1, 7.822, 23.818], [8.206, 9.968, 18.06], [9.827, 6.073, 22.059], [1.89, 6.192, 19.825], [7.178, 9.475, 19.643], [1.876, 5.854, 14.209], [3.467, 4.32, 22.337], [3.326, 9.542, 18.264], [5.539, 2.622, 17.97], [2.053, 2.572, 21.855], [7.375, 9.755, 15.145], [2.1, 4.316, 23.812], [4.361, 7.739, 18.22], [3.469, 0.819, 22.338], [8.715, 4.321, 22.352], [10.16, 0.821, 23.872], [9.829, 2.573, 22.06], [0.805, 9.567, 23.444], [3.271, 7.828, 20.182], [8.717, 0.82, 22.349], [2.1, 0.817, 23.808], [0.061, 4.349, 13.37], [2.008, 9.419, 16.289], [2.051, 6.076, 21.859], [10.158, 7.817, 23.876], [7.302, 2.575, 21.866], [3.839, 1.413, 13.684], [0.761, 9.442, 13.038], [3.205, 1.018, 19.987], [9.106, 5.146, 12.013], [7.384, 1.66, 16.067], [7.862, 6.821, 15.707], [5.869, 0.59, 19.423], [5.888, 7.741, 19.646], [0.612, 8.352, 15.212], [0.329, 2.516, 18.322], [7.382, 7.914, 13.84], [3.845, 6.836, 14.433], [10.276, 6.394, 15.038], [2.374, 3.208, 14.169], [7.336, 5.074, 13.356], [1.033, 2.635, 16.067], [10.375, 4.744, 16.645], [5.332, 8.401, 14.668], [9.705, 1.26, 16.315], [5.09, 5.257, 14.831]]}, "structure_after_r2SCAN": {"cell_angstrom": [10.5, 10.5, 29.0], "elements": "O O O O Si O O Si Si Si O O Si O O O O Si Si O O O O O Si Si O Si O O O O O Si Si Si O Si Si Si Si O O O O O O Si O O O O O O O O O O Si Si Si O O Si O O Si O O O Si O O O O O Hf O O Hf O O O O Hf O O O O O O O Hf O Hf O Hf O O Hf O O Hf Hf Hf Hf O Hf Hf O O Hf O O Hf O O O O O O Hf Hf O Hf O O O O O Hf Hf Hf O O Hf O Hf O O Hf O O O La La O Tm La O O O O O Tm Tm Tm O O La O O O O", "tags": "10110100000110001001000101100101011111111000110110010101111011101001000121111222212212211111221112221112111221121212212121112112121222221221122211111111111111111111", "positions_angstrom": [[7.231, 4.652, 15.695], [8.428, 9.501, 7.27], [1.292, 2.461, 9.426], [3.285, 8.123, 16.115], [6.46, 1.243, 5.794], [4.642, 5.008, 10.096], [7.334, 5.438, 5.511], [0.918, 10.482, 6.308], [5.293, 10.36, 8.039], [8.407, 6.592, 5.969], [3.147, 2.494, 5.877], [4.894, 8.136, 10.279], [6.208, 9.029, 10.521], [2.041, 4.934, 5.847], [6.105, 4.55, 7.761], [6.341, 0.931, 7.386], [5.535, 10.486, 9.679], [0.314, 2.493, 8.121], [7.405, 8.448, 7.966], [2.758, 9.168, 9.424], [0.814, 1.424, 7.03], [8.409, 8.034, 5.139], [5.873, 8.886, 7.577], [2.426, 4.577, 11.728], [0.693, 5.272, 6.715], [6.003, 9.698, 15.584], [3.019, 3.184, 17.805], [3.574, 0.929, 5.922], [9.287, 2.164, 8.514], [5.186, 2.615, 9.328], [3.861, 0.274, 7.398], [5.068, 1.49, 11.765], [2.281, 0.068, 5.41], [1.175, 9.356, 9.101], [7.257, 6.082, 16.506], [6.307, 4.73, 14.24], [4.242, 6.501, 12.159], [0.976, 6.506, 9.524], [8.681, 2.513, 10.05], [1.688, 4.686, 13.213], [3.316, 8.204, 10.621], [7.872, 6.982, 7.461], [10.147, 10.115, 5.359], [5.003, 0.852, 5.124], [6.723, 9.25, 11.96], [0.448, 8.032, 9.684], [0.218, 3.897, 7.38], [5.816, 1.601, 10.41], [1.739, 1.266, 11.976], [9.927, 5.966, 5.944], [1.153, 6.205, 7.942], [2.629, 6.668, 10.141], [7.592, 0.254, 5.133], [2.708, 8.601, 12.025], [3.555, 4.084, 7.888], [8.283, 3.995, 10.429], [7.426, 8.524, 9.572], [5.98, 4.62, 19.565], [0.843, 1.521, 10.701], [6.264, 4.364, 6.129], [3.55, 5.557, 11.138], [0.561, 10.535, 9.994], [0.144, 5.567, 10.432], [4.898, 4.13, 8.801], [9.838, 1.994, 11.11], [6.743, 2.852, 5.679], [3.355, 4.049, 6.262], [6.034, 3.139, 14.057], [0.94, 9.397, 7.512], [4.732, 4.597, 5.573], [8.635, 9.6, 5.661], [7.41, 1.526, 10.308], [4.602, 9.867, 21.737], [8.372, 8.085, 19.907], [0.74, 10.158, 17.584], [5.919, 9.066, 17.076], [9.638, 4.483, 18.223], [7.371, 1.121, 23.497], [2.073, 9.866, 21.531], [0.831, 2.868, 23.119], [7.371, 8.124, 23.508], [0.818, 8.051, 19.249], [7.371, 4.616, 23.503], [4.928, 4.622, 23.545], [4.149, 1.355, 17.726], [4.928, 8.116, 23.548], [4.606, 2.87, 21.732], [8.265, 6.006, 17.797], [8.401, 1.124, 19.898], [8.514, 4.677, 19.943], [3.28, 4.547, 19.929], [2.709, 1.223, 16.233], [6.076, 2.868, 23.126], [9.85, 9.867, 21.74], [4.482, 4.615, 18.25], [2.42, 10.248, 14.156], [6.942, 2.679, 19.401], [4.929, 1.12, 23.548], [7.322, 6.376, 21.548], [6.075, 9.867, 23.129], [5.837, 6.251, 17.368], [3.276, 6.26, 17.984], [9.757, 0.969, 18.1], [0.826, 6.368, 23.122], [1.806, 2.854, 19.482], [1.791, 9.81, 19.39], [0.678, 1.014, 19.73], [3.488, 8.118, 22.017], [6.07, 6.369, 23.129], [9.434, 7.392, 13.003], [0.742, 4.845, 19.392], [8.735, 8.12, 22.03], [5.27, 0.677, 15.807], [7.321, 9.869, 21.544], [7.177, 6.452, 19.513], [4.605, 6.37, 21.729], [10.183, 4.622, 23.55], [8.279, 2.87, 17.922], [2.124, 8.121, 23.495], [8.23, 10.268, 17.737], [9.851, 6.372, 21.736], [1.919, 6.481, 19.502], [7.181, 9.765, 19.303], [1.862, 6.132, 13.955], [3.491, 4.619, 22.014], [3.344, 9.855, 17.958], [5.56, 2.912, 17.645], [2.078, 2.87, 21.531], [7.44, 10.034, 14.891], [2.124, 4.615, 23.488], [4.38, 8.036, 17.949], [3.493, 1.118, 22.014], [8.739, 4.62, 22.028], [10.184, 1.12, 23.548], [9.854, 2.872, 21.736], [0.83, 9.866, 23.121], [3.293, 8.125, 19.862], [8.741, 1.119, 22.026], [2.124, 1.116, 23.485], [0.056, 4.528, 13.278], [2.05, 9.687, 16.059], [2.075, 6.374, 21.535], [10.182, 8.116, 23.552], [7.326, 2.874, 21.542], [3.823, 1.59, 13.657], [0.764, 9.484, 12.871], [3.231, 1.311, 19.667], [9.086, 5.332, 11.9], [7.416, 1.982, 15.743], [7.982, 7.123, 15.519], [5.888, 0.897, 19.105], [5.896, 8.042, 19.386], [0.607, 8.592, 15.06], [0.329, 2.803, 18.07], [7.444, 8.117, 13.656], [3.801, 7.22, 14.157], [10.299, 6.64, 14.892], [2.431, 3.494, 14.026], [7.255, 5.527, 13.164], [1.037, 2.941, 15.835], [10.427, 5.031, 16.421], [5.4, 8.655, 14.479], [9.705, 1.574, 16.024], [5.04, 5.621, 14.677]]}, "notes_on_the_results": {"known_limit": "Where our DFT code holds a lanthanide's 4f shell in the core, it uses pslibrary's PAW files with an added f projector. That projector was set by agreement with VASP, so a repeat in VASP isn't wholly independent. "}, "run_times": ["melt and quench of 2 cells with the learned potential PET-MAD, 64 runs (164 atoms): 2,121 to 5,505 s each on 4 vCPUs (AMD EPYC, Intel Xeon).", "r²SCAN relaxation in our DFT code, 128 runs (164 atoms): 119 to 1,366 s each on 16 vCPUs (AMD EPYC, Intel Xeon).", "HSE06 single point in our DFT code, 4 runs (164 atoms): 464 to 1,400 s each on 16 vCPUs (AMD EPYC, Intel Xeon)."]}